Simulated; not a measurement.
{"series": "A radical breaks one of a surface atom's bonds (the etchant: Cl; the surface: Si(111), with one H on each top Si atom; the site: 1; the atom's end groups at first: Cl; the atom that the radical attacks: the reacting one; the kind of bond: one to the solid; the earlier steps' gas: HCl)", "what_changes": "the number of earlier steps on that atom", "about": "These values are gathered from the members' own records, and the series may have further members that aren't given here. A pair of members is compared in the methods that have both. The methods disagree on it if two put it in opposite orders, each by more than any stated margin, and it's otherwise too close to tell if one is within that margin. Signs are counted likewise. A percentage is null where the mean size is within the margin. Agreement between methods doesn't show that they're right.", "quantities": [{"quantity": "the largest rise on the whole way from the reactants to the products, any desorption included, in eV", "methods_and_checks": ["Plane-wave PAW DFT on slabs in the DFT code, with no zero-point terms. A learned potential proposed the structures, r²SCAN+rVV10 converged them, and any other method is a single point on those. For five abstractions of H from silanes and germane by H or Br atoms in the gas, whose measured activation energies are 0.03 to 0.22 eV, r²SCAN+rVV10 and HSE06-D3(BJ) gave no barrier, and CCSD(T) on r²SCAN+rVV10's paths was 67% too low, so all missed our mark. The highest step of one atom's removal didn't predict the measured activation energies of eight whole etches of Si and SiO₂, and missed our mark. Three of those, all by halogens or their atoms, had a stage for which no path to a stable product was found, and the other five were off by 0.8 eV on average (about 80%). RPBE has no dispersion term, so can put a state that dispersion binds, as it does a large adsorbed molecule, far too high. The methods' agreement is therefore also counted without it. A value “on a cluster” is a hybrid's on the slab, corrected to the named method on a cluster that is cut from it, and so isn't independent of that hybrid's."], "members": [{"member": "1, (*Si)₂SiCl₂, bond to *Si (a back bond)", "note": "No saddle was found. Its own record lists a doubt. A search for the etchant's first reaction there has a record of its own. Its path was found by leading the etchant in along one line, and a free one may react elsewhere first.", "r²SCAN+rVV10": 0.0}, {"member": "2, (*Si)SiCl₃, bond to *Si (a back bond)", "note": "Its own record lists a doubt. One of its states has partly filled levels, and so no true spin state. Earlier steps left its group in a pit, and the value includes the relief of any strain there.", "r²SCAN+rVV10": 0.32, "HSE06-D3(BJ)": 0.5, "rev-vdW-DF2": 0.33, "RPBE": 0.34}]}, {"quantity": "the reaction energy, in eV", "methods_and_checks": ["Plane-wave PAW DFT on slabs in the DFT code, with no zero-point terms. A learned potential proposed the structures, r²SCAN+rVV10 converged them, and any other method is a single point on those. For five abstractions of H from silanes and germane by H or Br atoms in the gas, whose measured activation energies are 0.03 to 0.22 eV, r²SCAN+rVV10 and HSE06-D3(BJ) gave no barrier, and CCSD(T) on r²SCAN+rVV10's paths was 67% too low, so all missed our mark. The highest step of one atom's removal didn't predict the measured activation energies of eight whole etches of Si and SiO₂, and missed our mark. Three of those, all by halogens or their atoms, had a stage for which no path to a stable product was found, and the other five were off by 0.8 eV on average (about 80%). RPBE has no dispersion term, so can put a state that dispersion binds, as it does a large adsorbed molecule, far too high. The methods' agreement is therefore also counted without it. A value “on a cluster” is a hybrid's on the slab, corrected to the named method on a cluster that is cut from it, and so isn't independent of that hybrid's."], "members": [{"member": "1, (*Si)₂SiCl₂, bond to *Si (a back bond)", "note": "Its own record lists a doubt. A search for the etchant's first reaction there has a record of its own.", "r²SCAN+rVV10": -1.78, "CCSD(T) on a cluster": -1.55, "HSE06-D3(BJ)": -1.69, "rev-vdW-DF2": -1.76, "RPBE": -1.41, "ωB97M-V on a cluster": -1.7}, {"member": "2, (*Si)SiCl₃, bond to *Si (a back bond)", "note": "Its own record lists a doubt. One of its states has partly filled levels, and so no true spin state. Earlier steps left its group in a pit, and the value includes the relief of any strain there.", "r²SCAN+rVV10": -2.77, "HSE06-D3(BJ)": -2.47, "rev-vdW-DF2": -2.62, "RPBE": -3.48}], "agreement": {"margin": 0.03, "all methods but CCSD(T) on a cluster and RPBE and ωB97M-V on a cluster": {"on_each_member's_sign": {"agree": 2, "disagree": 0}, "on_each_pair's_order": {"agree": 1, "disagree": 0}}, "all methods": {"on_each_member's_sign": {"agree": 2, "disagree": 0}, "on_each_pair's_order": {"agree": 1, "disagree": 0}}, "HSE06-D3(BJ) against r²SCAN+rVV10": {"on_each_member's_sign": {"agree": 2, "disagree": 0}, "on_each_pair's_order": {"agree": 1, "disagree": 0}, "mean_difference": 0.195, "mean_absolute_difference_as_percent_of_the_mean_size": 8.6, "mean_absolute_difference_in_changes_between_members_as_percent_of_their_mean_size": 21.2}, "rev-vdW-DF2 against r²SCAN+rVV10": {"on_each_member's_sign": {"agree": 2, "disagree": 0}, "on_each_pair's_order": {"agree": 1, "disagree": 0}, "mean_difference": 0.085, "mean_absolute_difference_as_percent_of_the_mean_size": 3.7, "mean_absolute_difference_in_changes_between_members_as_percent_of_their_mean_size": 13.1}, "RPBE against r²SCAN+rVV10": {"on_each_member's_sign": {"agree": 2, "disagree": 0}, "on_each_pair's_order": {"agree": 1, "disagree": 0}, "mean_difference": -0.17, "mean_absolute_difference_as_percent_of_the_mean_size": 23.7, "mean_absolute_difference_in_changes_between_members_as_percent_of_their_mean_size": 109.1}}}]}